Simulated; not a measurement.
{"formula": "CuNiMnO4", "space_group": "Imma", "property": "relaxed structure and formation energy", "method": {"name": "r²SCAN+U (U = 3 eV on Cu, 2.4 eV on Ni and 1.7 eV on Mn)", "program": "dft", "known_error": "On oxides, oxysalts and halides of mono- and divalent Cu in our tests, each left out of the fit of its elements' energies, it missed measured formation enthalpies by 0.02 eV per atom on average. Its competing phases and elements may have used any of our builds. Put on one zero, their energies agreed within 0.13 meV per atom in nine of ten, but about one magnetic run in fifty ended in another state."}, "notes": ["A learned potential took the relaxation's first steps, and DFT finished it. No distortion of lower symmetry was looked for, except any that an order of spins or orbitals brings, so the crystal may be unstable against one.", "The hull is built from a list of measured and predicted phases of these elements, in the same method. Most of those were relaxed by a learned potential and then loosely by DFT, which in a few left the potential's cell as it was.", "The energies of the metals with a U, and of O₂, F₂ and Cl₂, each have a shift that is fitted to measured formation enthalpies.", "A label such as O1 counts that element's sites, in the structure's order.", "The formation energy is relative to Cu's fitted energy, Ni's fitted energy, Mn's fitted energy and O₂'s fitted energy.", "Our list of phases has no other structure of this formula, so none was compared.", "A non-collinear magnetic order, of which none was calculated, may be lower.", "Its gap is called direct or indirect in the zone of the magnetic cell, which is twice as large as the crystal's primitive cell and folds its bands.", "In our tests on ten oxides and oxychlorides of divalent Cu, the gap in r²SCAN with a U missed measured ones by 0.4 eV on average, and was from 1.0 too narrow to 0.4 too wide.", "r²SCAN+U can choose the wrong magnetic order, or give one to a crystal that really has none.", "Where Cu is beyond divalent, the gap and the moments can be false: r²SCAN with a U gave both to LaCuO₃, whose films are paramagnetic metals (Wang et al., arXiv:2504.07369, 2025)."], "caution": "Some of these results are doubtful; see the notes after them.", "values": {"formation_energy_eV_per_atom": -1.365, "energy_above_hull_meV_per_atom": 50, "band_gap_eV": 0.81, "gap_is_direct": false, "least_direct_gap_eV": 0.93, "density_g_per_cm3": 5.63, "volume_Å3_per_atom": 10.17, "magnetic_order": "antiferromagnetic", "kind_of_order_is_decided_in_this_method": false, "net_moment_μB_per_formula_unit": 0.0, "dimensions_of_bonding": 3, "is_polar": false, "nearest_neighbours_Å": {"Cu–O": 1.88, "Mn–O": 1.89, "Ni–O": 2.02}, "neighbours": {"Cu": "4 O (2 at 1.88 and 2 at 2.07 Å) [CuO₄ tetrahedron, uneven bonds, angles 103 to 112°]", "Ni": "6 O (4 at 2.02 and 2 at 2.09 Å) [NiO₆ octahedron, angles 80 to 100°]", "Mn": "6 O (2 at 1.89 and 4 at 1.92 Å) [MnO₆ octahedron, angles 84 to 96°]", "O1": "1 Cu at 1.88 Å, 1 Mn at 1.89 Å and 2 Ni at 2.02 Å", "O2": "2 Mn at 1.92 Å, 1 Cu at 2.07 Å and 1 Ni at 2.09 Å"}, "shortest_distances_of_other_pairs_Å": {"Mn–Mn": 2.86, "Ni–Ni": 2.91, "Ni–Mn": 2.95, "Cu–Ni": 3.33, "Cu–Mn": 3.37, "Cu–Cu": 3.44}, "lowest_mixture_of_other_formulas": [{"formula": "NiMnO3", "space_group": "R-3", "share_of_atoms": 0.714, "formation_energy_eV_per_atom": -1.655, "structure_is_from": "the Materials Project"}, {"formula": "CuO", "space_group": "C2/c", "share_of_atoms": 0.286, "formation_energy_eV_per_atom": -0.813, "structure_is_from": "the Materials Project"}], "energy_above_that_mixture_meV_per_atom": 50}, "structure": {"cell": {"a": 5.828, "b": 5.712, "c": 8.551}, "sites": [["Cu", "4e", 0, 0.25, 0.6435], ["Ni", "4c", 0.25, 0.25, 0.25], ["Mn", "4a", 0, 0, 0], ["O", "8h", 0, 0.0091, 0.2213], ["O", "8i", 0.2207, 0.25, 0.0069]], "relaxed_in": "r²SCAN+U (U = 3 eV on Cu, 2.4 eV on Ni and 1.7 eV on Mn)", "before_relaxation": {"source": "a calculated one, made by putting other elements into a structure from the Materials Project or the Crystallography Open Database and relaxing it with the learned potential PET-OMat", "space_group": "Imma", "cell": {"a": 5.845, "b": 5.856, "c": 8.515}, "sites": [["Cu", "4e", 0, 0.25, 0.637], ["Ni", "4c", 0.25, 0.25, 0.25], ["Mn", "4a", 0, 0, 0], ["O", "8h", 0, 0.0149, 0.227], ["O", "8i", 0.2233, 0.25, 0.0046]]}}, "notes_on_the_results": {"notes": ["Through its 4 O, Cu shares corners with 6 Ni and 6 Mn. Through its 6 O, Ni shares edges with 2 Ni and 4 Mn, and corners with 6 Cu. Through its 6 O, Mn shares edges with 4 Ni and 2 Mn, and corners with 6 Cu.", "The magnetic order is undecided, since the lowest states are too close to rank with confidence.", "The gap depends on the order: in r²SCAN+U and on the same k-points, another state, with a net moment of 4.0 μB per formula unit, has a gap that is 0.69 eV narrower.", "In its magnetic order, a distortion shifts atoms by up to 0.04 Å, which is averaged out in the structure that is given. Before that averaging, Cu has 4 O (2 at 1.88, 1 at 2.05 and 1 at 2.10 Å).", "Occupations of the d shells' natural orbitals, out of 1 for each spin, with U = 3 eV on Cu and 1.7 eV on Mn and 2.4 eV on Ni: Cu, majority 1.00, 0.99 × 4 and minority 1.00, 0.99 × 2, 0.98, 0.38; Ni, majority 1.00 × 3, 0.99, 0.98 and minority 0.99 × 3, 0.17, 0.16; Mn, majority 0.99 × 3, 0.51, 0.49 and minority 0.32 × 2, 0.13, 0.12, 0.10.", "The electrons with a U may settle in several states, and this is the lowest that a search found in this cell."]}, "run_times": {"relaxation_and_ground_state": ["The learned potential PET-OMat, first guess at the structure, which DFT may not use (14 atoms): 12 s on 4 vCPUs (AMD EPYC).", "r²SCAN+U single point, 21 runs (spin-polarised): from 10 s (14 atoms, 72 k-points) to 3.0 min (28 atoms, 150 k-points) on 4 vCPUs, summing to 12 min.", "r²SCAN+U single point (28 atoms, 64 k-points, spin-polarised, light settings): 42 s on 16 vCPUs (AMD EPYC 7R43).", "r²SCAN+U search for the lowest filling of the orbitals, 3 runs (spin-polarised, light settings): from 30 s (28 atoms, 8 k-points) to 69 s (14 atoms, 16 k-points) on 4 vCPUs, summing to 2.3 min.", "r²SCAN+U relaxation (14 atoms, 300 k-points, spin-polarised, 7 steps): 16 s on 16 vCPUs (AMD EPYC).", "r²SCAN+U relaxation, 4 runs (spin-polarised): from 29 s (14 atoms, 5×5×5 k-mesh, 6 steps) to 2.1 min (28 atoms, 72 k-points, 7 steps) on 4 vCPUs (Intel Xeon), summing to 5.1 min.", "r²SCAN+U single point, 10 runs (14 atoms, light settings): from 12 s (5×5×5 k-mesh) to 32 s (180 k-points, spin-polarised) on 4 vCPUs (AMD EPYC), summing to 3.5 min.", "r²SCAN+U single point, 16 runs (spin-polarised, light settings): from 11 s (14 atoms, 5×5×5 k-mesh) to 30 s (28 atoms, 64 k-points) on 16 vCPUs (AMD EPYC), summing to 4.9 min.", "r²SCAN+U single point with band energies, 3 runs (28 atoms, 150 k-points, spin-polarised): from 4 s (bands at 7 k-points) to 6 s (bands at 107 k-points) on one H100 GPU, summing to 14 s.", "Together these used 3.1 vCPU-hours and 14 s of an H100."]}}